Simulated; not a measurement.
{"formula": "Ca2Pd4GaSb3", "space_group": "P-4m2", "property": "optical response and colour of a metal", "method": {"name": "r²SCAN", "program": "dft", "known_error": "In our tests on 21 metals, its reflectance near 633 nm missed the measured one by 4 percentage points in the median, but by 19 to 28 in copper, TiN and AuAl₂, and in an earlier test by 38 in VN."}, "notes": ["The spectrum is that of independent particles, without local fields or spin–orbit coupling. The free electrons' damping isn't calculated, but taken as 0.1 eV. The transitions between bands are smeared by 0.1 eV, and their lifetimes, which would smooth peaks and dips, are left out.", "A reflectance is a flat surface's at normal incidence, and the colour is that of its mirror reflection in daylight. They and ε are means over polarisations. The film is free-standing and has that mean ε, and the sunlight is AM1.5G. The sphere is far smaller than the wavelength, and a value for a range is a mean over photon energy. The dip is the lowest clear local minimum from 390 to 750 nm, and its place is only rough.", "The lowest plasmon is taken as the first energy at which ε₁ rises through zero with an ε₂ under 2, or under 5 if that zero is sharp. The strongest peak of energy loss can lie far higher. Over 8 eV ε₁ often grazes zero, so the plasmon can be many eV wide, and another zero could have counted. Its energy hasn't been tested against measurement."], "structure": {"cell": {"a": 4.417, "c": 10.987}, "sites": [["Ca", "2g", 0, 0.5, 0.247], ["Pd", "1a", 0, 0, 0], ["Pd", "1b", 0.5, 0.5, 0], ["Pd", "2g", 0, 0.5, 0.6276], ["Ga", "1c", 0.5, 0.5, 0.5], ["Sb", "1d", 0, 0, 0.5], ["Sb", "2g", 0, 0.5, 0.8642]], "relaxed_in": "r²SCAN", "starting_structure": "a calculated one from the Alexandria database"}, "values": {"unscreened_plasma_energy_of_free_electrons_eV": 4.88, "least_unscreened_plasma_energy_over_polarisations_eV": 4.45, "polarisation_of_plasmon_and_onset": "across c", "lowest_plasmon_eV": 13.17, "interband_onset_eV": null, "reflectance_percent": {"450 nm": 28, "550 nm": 57, "633 nm": 63, "650 nm": 64}, "permittivity_at_633_nm": {"ε1": -7.7, "ε2": 9.4}, "dip_in_reflectance": {"wavelength_nm": 430, "reflectance_percent": 26}, "interband_ε2": {"0.5 eV": 61, "0.75 eV": 33, "1 eV": 24, "1.25 eV": 19, "1.5 eV": 17, "2 eV": 8.7, "3 eV": 6.0, "5 eV": 6.4}, "plasmonic_quality_−ε1/ε2_at_633_nm": 0.82, "colour_CIELAB": {"L*": 80, "a*": -3, "b*": 29, "C*": 29}, "sunlight_absorbed_by_an_opaque_piece_percent": 38, "daylight_through_a_10_nm_film_percent": 49, "width_of_hyperbolic_range_eV": 0.0, "absorption_of_a_small_sphere_in_water_um2_per_um3": {"400 to 700 nm": 32, "700 to 1350 nm": 5.9}, "mean_interband_ε2_from_800_to_2500_nm": 27}, "ground_state": {"method": "r²SCAN", "program": "dft", "energy_above_hull_meV_per_atom": 55, "magnetic_order": "none"}, "notes_on_the_results": {"notes": ["The free electrons' plasma energy is 4.88 eV (5.1 across c and 4.4 along c). The plasmon is given for light polarised across c, where the crystal conducts best. That polarisation's ε₁ first rises through zero at 2.60 eV, but with an ε₂ of 5.5 that is too damped to count as a plasmon. The lowest zero that is sharp, or has little loss, is the plasmon at 13.17 eV. By axis, the lowest plasmons are: none under 8 eV (a zero at 2.60 eV is too damped) across c and 2.76 eV along c.", "Up to 8 eV, the mean ε₂ of the transitions between bands has a local peak of 8.4 at 3.9 eV. For light polarised across c, the ε₂ of the transitions between bands is already over 1 at 0.3 eV, the lowest energy that is looked at, so no onset is given. A clear window, in which it stays under 1 just above the plasmon, is looked for only where the plasmon lies under 5 eV.", "At 633 nm, by axis, ε is −6.3 + 9.8i across c and −11 + 8.6i along c. Depending on the polarisation, it reflects 59% across c and 71% along c, a contrast of 12 points.", "Between 0.5 and 5 eV, a small sphere of it in water absorbs with its most prominent peak at 2.53 eV, where its cross-section for each volume is 54 μm² per μm³ and ε is −3.4 + 3.3i for the polarisation that absorbs most. The sphere's plasmon needs ε₁ near −3.5 and a small ε₂.", "From 4.32 eV to 5.73 eV, ε₁ is negative for one polarisation and positive for another, and that is the widest of several such stretches. But to count as hyperbolic it has to be larger in size than ε₂ in both, and no such range is 0.05 eV wide. Within that stretch it comes nearest at 5.04 eV, where ε is 1.0 + 6.3i across c and −1.1 + 6.4i along c."]}, "run_times": {"this_property": ["r²SCAN single point with independent-particle optics (10 atoms, 294 k-points, 147-point k-mesh for the optics, 169 bands, k·p interpolation between the k-points): 2.1 min on 4 vCPUs (AMD EPYC)."]}}